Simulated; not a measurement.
{"formula": "La12Mn5C15", "space_group": "P-62m", "property": "magnetic moments under pressure", "method": {"name": "r²SCAN, from cells of slightly less and more volume with the shape and atoms relaxed, at 0 K", "program": "dft", "known_error": "In our tests of r²SCAN on three strongly magnetic metals, the net moment's fall with pressure was within 12% of the measured one in two of them, but three times too small in YFe₂, and in 29 crystals whose d ln m/d ln V was 1 or more, another meta-GGA found no magnetic order in half, and typically differed by a factor of two in the rest."}, "notes": ["The remaining notes are on the crystal's structure and ground state.", "r²SCAN can give a metal moments that are too large, or that the real one lacks, and can choose the wrong order."], "caution": "Some of these results are doubtful; see the notes after them.", "values": {"log_moment_slope_with_log_volume": 2.37, "hydrostatic_bulk_modulus_GPa": 96.5}, "structure": {"cell": {"a": 10.963, "c": 5.46}, "sites": [["La", "3f", 0.206, 0, 0], ["La", "3f", 0.5805, 0, 0], ["La", "6k", 0.1874, 0.4585, 0.5], ["Mn", "2c", "1/3", "2/3", 0], ["Mn", "3g", 0.8464, 0, 0.5], ["C", "3g", 0.1943, 0, 0.5], ["C", "3g", 0.5579, 0, 0.5], ["C", "3g", 0.6805, 0, 0.5], ["C", "6j", 0.1991, 0.4888, 0]], "relaxed_in": "r²SCAN", "starting_structure": "a guess, made by putting other elements into another crystal's structure, and relaxing or resizing it with learned potentials"}, "ground_state": {"method": "r²SCAN", "program": "dft", "energy_above_hull_meV_per_atom": 16, "magnetic_order": "antiferromagnetic"}, "notes_on_the_results": {"notes": ["Those differ slightly, which adds to the error of any difference between the runs, and can by itself fail a check.", "With 2% less and more volume (steps of 0.02 in ln V), and the shape and atoms relaxed, in the same magnetic order, the pressure changes by +2.02 and −1.84 GPa, which is a bulk modulus of 96.5 GPa. Each 1% of volume changes a by 0.31% and c by 0.37%.", "The integral of the spin density's size, which is 0.32 μB per atom, changes by −4.65% when squeezed and by +4.84% when stretched, so d ln m/d ln V is 2.37."]}, "run_times": {"this_property": ["r²SCAN relaxation in a fixed cell, 5 runs (64 atoms, 84 k-points, spin-polarised): from 12 min (3 steps) to 27 min (4 steps) on 16 vCPUs (Intel Xeon), summing to 97 min.", "r²SCAN relaxation in a fixed cell (64 atoms, 84 k-points, spin-polarised, 7 steps): 3.1 h on 16 vCPUs (Intel Xeon).", "Together these used 76 vCPU-hours."]}}